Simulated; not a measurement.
{"formula": "Sc2Au", "space_group": "P-62m", "property": "Mössbauer parameters", "of": {"nucleus": "197Au"}, "method": {"name": "r²SCAN", "program": "dft", "known_error": "Those of linear gold(I) were 11 to 38% too small, and those of square-planar gold(III) up to 1.9 mm/s off, most of all where the measured one is near zero."}, "notes": ["Spin–orbit coupling is left out, which can move the gradients at and beside Au. In our tests it moved some heavy elements' by next to nothing, and Bi's in Bi₂Se₃ by over half.", "The line was fitted to shifts from −1.47 to +2.45 mm/s, so one outside that range may be further off."], "caution": "The crystal's structure or ground state is in some doubt; see the notes after the results.", "structure": {"cell": {"a": 6.993, "c": 4.584}, "sites": [["Sc", "3f", 0.4106, 0, 0], ["Sc", "3g", 0.7427, 0, 0.5], ["Au", "1a", 0, 0, 0], ["Au", "2d", "1/3", "2/3", 0.5]], "relaxed_in": "r²SCAN", "starting_structure": "a calculated one from the Alexandria database"}, "values": {"sites": {"Au1": {"isomer_shift_mm_per_s": null, "quadrupole_splitting_mm_per_s": -2.4, "Vzz_1e21_V_per_m2": -22.6, "asymmetry": 0, "Vzz_axis": "along c"}, "Au2": {"isomer_shift_mm_per_s": null, "quadrupole_splitting_mm_per_s": -3.21, "Vzz_1e21_V_per_m2": -30.3, "asymmetry": 0, "Vzz_axis": "along c"}}}, "ground_state": {"method": "r²SCAN", "program": "dft", "energy_above_hull_meV_per_atom": 68, "magnetic_order": "none"}, "notes_on_the_results": {"notes": ["The parameters are for atoms at rest. Velocities are for the γ ray of 77.3 keV. The splitting has the sign of eQVzz, for the ground level's tabulated quadrupole moment Q of +547 mb (Stone, IAEA, INDC(NDS)-0833, 2021). A site's number counts its element's sites in the structure's order.", "At Au1 the isomer shift comes out as +6.33 mm/s.", "At Au2 the isomer shift comes out as +7.10 mm/s.", "By Löwdin's projections in the DFT code, Au1's d orbitals hold 9.49 electrons, and dxy + dx²−y² − (dxz + dyz)/2 − dz² is +0.02, with z along the axis of Vzz; Au2's d orbitals hold 9.51 electrons, and dxy + dx²−y² − (dxz + dyz)/2 − dz² is −0.02, with z along the axis of Vzz. These counts move charge from anions to cations, so they compare only between sites with like neighbours, and to about 0.03 electron. A positive imbalance makes Vzz more positive, but uneven p orbitals, which aren't counted, often outweigh it.", "The isomer shift is against a source in Pt, from the density at the nucleus by a straight line that is fitted to the measured shifts of 12 sites. It misses those by nearly a fifth of their range, so the shift isn't given as a value.", "The remaining notes are on the crystal's structure and ground state.", "The crystal lies 68 meV per atom above another structure of this formula, one from the Materials Project in space group Pnma."]}, "run_times": {"this_property": ["r²SCAN single point with electric field gradients (9 atoms, 2,592 k-points): 2.6 min on 4 vCPUs (Intel Xeon).", "r²SCAN single point with electric field gradients on a coarser k-mesh as a check (9 atoms, 1,134 k-points): 65 s on 4 vCPUs (Intel Xeon).", "r²SCAN single point (9 atoms, 539 k-points): 56 s on 4 vCPUs (Intel Xeon).", "Together these used 18 vCPU-minutes."]}}